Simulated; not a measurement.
{"formula": "Mg6Pd10Cu", "space_group": "P-31m", "property": "orbital make-up of the electronic states", "method": {"name": "r²SCAN, with Löwdin's projections of the states", "program": "our DFT code", "known_error": "In our tests on 61 crystals, our DFT code and VASP agreed within 0.05 eV on a centre and 1 point on a share nine times in ten, but another choice of orbitals often changes a share by 10 to 60% of itself, and typically moves a centre by 0.1 eV, or by 0.3 for an early metal's d and 0.7 for a metal's p."}, "notes": ["Our DFT code projects the states on free atoms' orbitals, made orthogonal by Löwdin's method, and our own script averages over energy, so counts and shares are approximate.", "A shell's centre is the mean energy of the middle 80% of its filled states, over all its element's atoms, and its marks are the means around their 10% and 90% points. Its count includes its share of the bonds, so a formally empty shell has one too.", "Energies are from the Fermi level, and states are counted down to −12 eV. A shell may have gaps between its marks, so its centre is a mean and needn't be a level. Weight in a distant band can pull a mark far out, and the centre too.", "Densities of states are of both spins, and are converged to about 5%, except beside narrow peaks and in dips. Those at the Fermi level are averaged over about 0.1 eV, so beside a steep edge they take in its tail."], "caution": "Some of these results are doubtful; see the notes after them.", "values": {"filled_shells": {"Pd 4d": {"electrons_per_atom": 9.6, "centre_eV": -2.85, "lower_mark_eV": -4.4, "upper_mark_eV": -1.4}, "Cu 3d": {"electrons_per_atom": 9.8, "centre_eV": -2.23, "lower_mark_eV": -3.6, "upper_mark_eV": -1.3}}, "states_at_the_fermi_level_per_eV_per_atom": 0.3, "mean_states_per_eV_per_atom_in_ranges_from_the_fermi_level": {"−1.5 to 0 eV": 0.68, "−0.3 to 0 eV": 0.26, "0 to 0.3 eV": 0.35, "0 to 1.5 eV": 0.3}, "shares_at_the_fermi_level_percent": {"Pd 4d": 35, "Cu 3d": 2, "the rest": 63}, "states_at_the_fermi_level_per_eV_per_atom_of_its_element": {"Pd 4d": 0.18, "Cu 3d": 0.089}}, "structure": {"cell": {"a": 7.516, "c": 5.388}, "sites": [["Mg", "6k", 0.3769, 0, 0.2184], ["Pd", "2c", "1/3", "2/3", 0], ["Pd", "2d", "1/3", "2/3", 0.5], ["Pd", "6k", 0.2744, 0, 0.698], ["Cu", "1a", 0, 0, 0]], "relaxed_in": "r²SCAN", "starting_structure": "a calculated one from the Alexandria database"}, "ground_state": {"method": "r²SCAN", "program": "our DFT code", "energy_above_hull_meV_per_atom": 104, "magnetic_order": "none"}, "notes_on_the_results": {"notes": ["Within 1.5 eV of the Fermi level the density of states, per eV and atom and averaged over about 0.1 eV, is highest (2.01) at the lower end of that range. Within 1.5 eV of the Fermi level it is lowest (0.22) at −0.50 eV.", "The rest of the states lies in shells that aren't named, such as most elements' outer s, or in no orbital, as between the atoms. At the Fermi level it is so large that the named shells are a poor description. Most metals' empty p shells aren't projected on, so their neighbours' counts and shares take in part of that weight."]}, "run_times": {"this_property": ["Our DFT code, r²SCAN single point with density of states (17 atoms, 252 k-points, 1,200-point k-mesh for the density of states): 65 s on 16 vCPUs (Intel Xeon)."]}}